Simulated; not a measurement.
{"formula": "Rb4MnBr7", "space_group": "C2/m", "property": "magnetic ground state among collinear orders", "method": {"name": "r²SCAN+U+rVV10 (U = 1.7 eV on Mn)", "program": "dft", "known_error": "On oxides and halides with a U in our tests, it told rightly whether a magnet has a net moment or is an antiferromagnet in 158 of 184, missed measured ordered moments by 0.3 μB on average, and gave an order to 10 of 11 that really have none. Its competing phases and elements may have used any of our builds. Put on one zero, their energies agreed within 0.13 meV per atom in nine of ten, but about one magnetic run in fifty ended in another state."}, "notes": ["The moments are spins alone, and a site's is that within a sphere whose radius is about 0.4 of its atom's shortest bond.", "A label such as Br2 counts that element's sites, in the structure's order.", "In our tests on five chlorides and bromides, the gap in r²SCAN with a U was up to 1.5 eV too narrow."], "caution": "Some of these results are doubtful; see the notes after them.", "structure": {"cell": {"a": 16.625, "b": 5.481, "c": 11.136, "beta": 121.71}, "sites": [["Rb", "4i", 0.2783, 0, 0.6888], ["Rb", "4i", 0.4259, 0, 0.2313], ["Mn", "2a", 0, 0, 0], ["Br", "2b", 0, 0.5, 0], ["Br", "4i", 0.0697, 0, 0.2579], ["Br", "4i", 0.1636, 0, 0.0322], ["Br", "4i", 0.3585, 0, 0.4626]], "relaxed_in": "r²SCAN+U+rVV10 (U = 1.7 eV on Mn)", "starting_structure": "a calculated one from the Alexandria database"}, "values": {"magnetic_order": "antiferromagnetic", "kind_of_order_is_decided_in_this_method": true, "net_moment_μB_per_formula_unit": 0.0, "site_moments_μB": {"Mn": [4.02, -4.02], "Br2": [0.07, -0.07], "Br3": [0.06, -0.06]}, "list_of_orders": [{"order": "the ground state's order (spins opposed in all of the Mn–Mn pairs at 5.46 Å, half at 8.78 Å and half at 10.15 Å)", "energy_meV_per_magnetic_atom": -18.5}, {"order": "spins opposed in none of the Mn–Mn pairs at 5.46 Å, none at 8.78 Å and all at 10.15 Å", "energy_meV_per_magnetic_atom": 0.0}, {"order": "parallel spins", "energy_meV_per_magnetic_atom": 0}, {"order": "spins opposed in none of the Mn–Mn pairs at 5.46 Å, all at 8.78 Å and none at 10.15 Å", "energy_meV_per_magnetic_atom": 0.5}]}, "ground_state": {"method": "r²SCAN+U+rVV10", "program": "dft", "energy_above_hull_meV_per_atom": 51}, "notes_on_the_results": {"notes": ["By their coarse meshes of k-points, the list's energies can be several meV off.", "Spins are opposed in all of the Mn–Mn pairs at 5.48 Å. The spins form alternating (1 1 −1) layers, 4.9 Å apart. The pairs that Br bridges at over 140° are Mn–Br–Mn at 5.48 Å (180°), all opposed.", "This is the lowest state found from nine collinear starts. The list's distances and energies, per Mn, are from rougher runs with fewer k-points, on the structure relaxed from parallel spins. With the two compared states relaxed and with the full k-points, this state lies 22 meV per Mn below parallel spins. The list leaves out further states, from +0.6 up.", "The electrons with a U may settle in several states, and this is the lowest that a search found in this cell."]}}